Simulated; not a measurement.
{"formula": "La2Pd4SnGe3", "space_group": "P-4m2", "property": "Bader charges", "method": {"name": "r²SCAN, with Bader's analysis of the density", "program": "our DFT code", "known_error": "In our tests on over 100 crystals, our DFT code's and VASP's mean charges of an element differed by 0.01 e in the median, and by about 0.3 e at most, in perchlorates, where our DFT code's match a calculation with all the electrons."}, "notes": ["Sites are numbered by element in the order of the structure's list, and are given only where an element's atoms differ by 0.05 e or more.", "A Bader charge is not an oxidation state: in a salt it's usually smaller, and in an alloy it also counts how the atoms share the space.", "Our own script averages the atoms' charges, and gives any maximum of the density on a bond between two like atoms of a non-metal or metalloid to those atoms.", "Electrons between the atoms, as in an electride, count as an atom's unless the density has a maximum there.", "The values leave out spin–orbit coupling."], "values": {"mean_charges_e": {"La": 1.62, "Pd": -0.78, "Sn": 0.25, "Ge": -0.12}, "charges_of_unlike_sites_e": {"Pd1": -0.63, "Pd2": -0.63, "Pd3": -0.93}, "mean_basin_volumes_Å3": {"La": 22.0, "Pd": 20.7, "Sn": 20.8, "Ge": 18.4}}, "structure": {"cell": {"a": 4.401, "c": 10.464}, "sites": [["La", "2g", 0, 0.5, 0.2412], ["Pd", "1a", 0, 0, 0], ["Pd", "1b", 0.5, 0.5, 0], ["Pd", "2g", 0, 0.5, 0.6405], ["Sn", "1c", 0.5, 0.5, 0.5], ["Ge", "1d", 0, 0, 0.5], ["Ge", "2g", 0, 0.5, 0.8773]], "relaxed_in": "r²SCAN", "starting_structure": "a calculated one from the Alexandria database"}, "ground_state": {"method": "r²SCAN", "program": "our DFT code", "energy_above_hull_meV_per_atom": 15, "magnetic_order": "none"}, "run_times": {"this_property": ["Our DFT code, r²SCAN single point with Bader charges (10 atoms, 432 k-points): 45 s on 4 vCPUs (AMD EPYC)."]}}